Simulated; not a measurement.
{"formula": "MnSiO3", "space_group": "P2_1/c", "property": "a first look at the mean thermal expansion and, from orthorhombic up, each axis's", "method": {"name": "quasi-harmonic phonons in a learned potential, starting from the crystal as relaxed in r²SCAN+U (U = 1.7 eV on Mn)", "program": "the learned potential PET-OMat", "settings": {"potential": "PET-OMat"}, "run_in": "PET-OMat", "in_general": "The potential, not DFT, relaxes the crystal, whose phonons are calculated with it pulled and pushed. Grüneisen's relation gives the expansion, at the volume of 0 K. A potential's phonons can change erratically with strain. Which axis expands most is often wrong. The potential gives the forces and stresses. Our own scripts relax the crystal and take its compliance and force constants by finite differences, phonopy interpolates those, and the scripts sum over the modes."}, "values": {"mean_linear_thermal_expansion_at_300_K_by_a_learned_potential_in_10⁻⁶/K": null, "mean_linear_thermal_expansion_from_300_to_1000_K_by_a_learned_potential_in_10⁻⁶/K": null, "mean_Grüneisen_parameter_at_300_K_by_a_learned_potential": null, "thermal_pressure_coefficient_at_300_K_by_a_learned_potential_in_MPa/K": null, "Reuss_bulk_modulus_at_300_K_by_a_learned_potential_in_GPa": null, "heat_capacity_at_constant_pressure_at_300_K_by_a_learned_potential_in_J/(K·mol_of_atoms)": null, "thermal_expansion_along_a_at_300_K_by_a_learned_potential_in_10⁻⁶/K": null, "thermal_expansion_along_b_at_300_K_by_a_learned_potential_in_10⁻⁶/K": null, "thermal_expansion_along_c_at_300_K_by_a_learned_potential_in_10⁻⁶/K": null}, "structure": {"cell": {"a": 9.616, "b": 9.234, "c": 5.318, "beta": 102.89}, "sites": [["Mn", "4e", 0.2481, 0.0122, 0.4797], ["Mn", "4e", 0.249, 0.649, 0.4836], ["Si", "4e", 0.0505, 0.1653, 0.8004], ["Si", "4e", 0.4552, 0.1628, 0.2414], ["O", "4e", 0.1013, 0.213, 0.1081], ["O", "4e", 0.1225, 0.6593, 0.77], ["O", "4e", 0.1297, 0.0182, 0.7548], ["O", "4e", 0.3722, 0.6615, 0.1945], ["O", "4e", 0.3801, 0.0071, 0.2187], ["O", "4e", 0.3968, 0.2404, 0.4792]], "relaxed_in": "r²SCAN+U (U = 1.7 eV on Mn)", "starting_structure": "a measured one from the Crystallography Open Database"}, "notes_on_the_results": {"notes": ["Thermal expansion, quasi-harmonic to first order, in the learned potential PET-OMat, which learned PBE. The potential itself relaxed the crystal, to 12.05 Å³ per atom, and every value here is for that structure, which DFT didn't relax. The expansion isn't settled, since some modes change so steeply with strain that the approximation fails by 300 K, as it does near a soft mode or in a very anharmonic crystal. Taken at face value it gives a mean linear coefficient of 20.5 × 10⁻⁶/K. The numbers that follow may be far off, and aren't counted as results. The phonons are on a dense mesh, with the crystal pulled and pushed a little. This tool gives the axes only where the symmetry is clearly orthorhombic or higher. It leaves out electrons, spins, defects, melting and other changes of phase, and any anharmonicity beyond the modes' shift with strain. PET-OMat learned the oxides and fluorides of Mn with a Hubbard U. PET-OMat takes no spins as input, and learned mostly from parallel ones.", "At 300 K the mean linear coefficient is 20.5 × 10⁻⁶/K. That is for the cell about which the crystal was pulled, since its energy at 0 K has no minimum near enough to be trusted."]}, "run_times": {"this_calculation": ["The learned potential PET-OMat, relaxation (40 atoms): 22 s on 4 vCPUs (AMD EPYC).", "The learned potential PET-OMat, relaxation, and quasi-harmonic phonons in supercells (40-atom unit cell): 1.8 min on 16 vCPUs (Intel Xeon).", "Together these used 29 vCPU-minutes."]}}